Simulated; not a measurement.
{"formula": "MgZnSn2", "space_group": "P4/mmm", "property": "electric field gradients and quadrupole couplings", "method": {"name": "r²SCAN", "program": "dft", "known_error": "In our tests on 74 crystals, 83 quadrupole couplings of various elements lay typically 10% from the measured ones, and within 25% four times in five, though small ones can be far off."}, "notes": ["The gradients are for atoms at rest. Vzz is the tensor's principal value of largest size. A coupling is the size of eQVzz/h, for the isotope's tabulated quadrupole moment Q (Stone, IAEA, INDC(NDS)-0833, 2021).", "Spin–orbit coupling is left out, which can move the gradients at and beside Sn. In our tests it moved some heavy elements' by next to nothing, and Bi's in Bi₂Se₃ by over half.", "The remaining notes are on the crystal's structure and ground state.", "r²SCAN puts grey tin, the reference for Sn, about 0.1 eV per atom too far below white tin, the metal (against the real difference in Mehl et al., arXiv:2010.07168). So a metal's formation energy can be about 0.1 eV too high for each Sn atom, as our fit to measured intermetallics also finds, with a wide scatter. That changes its energy above the hull only where elemental Sn is a competing phase."], "caution": "Some of these results are doubtful; see the notes after them.", "structure": {"cell": {"a": 4.597, "c": 4.198}, "sites": [["Mg", "1a", 0, 0, 0], ["Zn", "1c", 0.5, 0.5, 0], ["Sn", "2e", 0, 0.5, 0.5]], "relaxed_in": "r²SCAN", "starting_structure": "a calculated one from the Alexandria database"}, "values": {"sites": {"Mg": {"Vzz_1e21_V_per_m2": -0.23, "asymmetry": 0.0, "isotope": "25Mg", "quadrupole_coupling_size_MHz": 1.09, "highest_NQR_line_MHz": 0.327}, "Zn": {"Vzz_1e21_V_per_m2": -0.05, "asymmetry": 0.0, "Vzz_axis": "along c", "isotope": "67Zn", "quadrupole_coupling_size_MHz": 0.154, "highest_NQR_line_MHz": 0.046}, "Sn": {"Vzz_1e21_V_per_m2": 8.97, "asymmetry": 0.41}}}, "ground_state": {"method": "r²SCAN", "program": "dft", "energy_above_hull_meV_per_atom": 199, "magnetic_order": "none"}, "notes_on_the_results": {"notes": ["At Zn, a coarser mesh of k-points changes the gradient by 16%.", "At Mg and Sn, a coarser mesh of k-points may change the gradient by up to a quarter, or by 0.04 × 10²¹ V/m² where it is small."]}, "run_times": {"this_property": ["r²SCAN single point with electric field gradients (4 atoms, 10,982 k-points): 22 s on 16 vCPUs (Intel Xeon).", "r²SCAN single point with electric field gradients (4 atoms, 4,212 k-points): 32 s on 4 vCPUs (Intel Xeon).", "Together these used 8.0 vCPU-minutes."]}}